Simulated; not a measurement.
{"formula": "TaRh2Ir8", "space_group": "C2/m", "property": "optical response and colour of a metal", "method": {"name": "r²SCAN", "program": "dft", "known_error": "In our tests on 21 metals, its reflectance near 633 nm missed the measured one by 4 percentage points in the median, but by 19 to 28 in copper, TiN and AuAl₂, and in an earlier test by 38 in VN."}, "notes": ["The spectrum is that of independent particles, without local fields or spin–orbit coupling. The free electrons' damping isn't calculated, but taken as 0.1 eV. The transitions between bands are smeared by 0.1 eV, and their lifetimes, which would smooth peaks and dips, are left out.", "A reflectance is a flat surface's at normal incidence, and the colour is that of its mirror reflection in daylight. They and ε are means over polarisations. The film is free-standing and has that mean ε, and the sunlight is AM1.5G. The sphere is far smaller than the wavelength, and a value for a range is a mean over photon energy.", "The lowest plasmon is taken as the first energy at which ε₁ rises through zero with an ε₂ under 2, or under 5 if that zero is sharp."], "structure": {"cell": {"a": 13.91, "b": 3.861, "c": 6.108, "beta": 105.31}, "sites": [["Ta", "2a", 0, 0, 0], ["Rh", "4i", 0.2755, 0, 0.3647], ["Ir", "4i", 0.092, 0, 0.4509], ["Ir", "4i", 0.183, 0, 0.9129], ["Ir", "4i", 0.3645, 0, 0.8178], ["Ir", "4i", 0.4555, 0, 0.274]], "relaxed_in": "r²SCAN", "starting_structure": "a calculated one from the Alexandria database"}, "values": {"unscreened_plasma_energy_of_free_electrons_eV": 4.8, "least_unscreened_plasma_energy_over_polarisations_eV": 4.7, "polarisation_of_plasmon_and_onset": "none, as they are those of the mean ε", "lowest_plasmon_eV": null, "interband_onset_eV": null, "reflectance_percent": {"450 nm": 69, "550 nm": 71, "633 nm": 74, "650 nm": 74}, "permittivity_at_633_nm": {"ε1": -21, "ε2": 37}, "interband_ε2": {"0.5 eV": 225, "0.75 eV": 127, "1 eV": 83, "1.25 eV": 63, "1.5 eV": 51, "2 eV": 35, "3 eV": 21, "5 eV": 7.9}, "plasmonic_quality_−ε1/ε2_at_633_nm": 0.57, "colour_CIELAB": {"L*": 88, "a*": 1, "b*": 2, "C*": 2}, "sunlight_absorbed_by_an_opaque_piece_percent": 24, "daylight_through_a_10_nm_film_percent": 11, "width_of_hyperbolic_range_eV": 0.0, "absorption_of_a_small_sphere_in_water_um2_per_um3": {"400 to 700 nm": 8.3, "700 to 1350 nm": 2.0}, "mean_interband_ε2_from_800_to_2500_nm": 98}, "ground_state": {"method": "r²SCAN", "program": "dft", "energy_above_hull_meV_per_atom": 58, "magnetic_order": "none"}, "notes_on_the_results": {"notes": ["The free electrons' plasma energy is 4.80 eV (4.9 nearly perpendicular to the bc plane, 4.8 along b and 4.7 at 6° from c). The mean ε₁ first rises through zero at 9.19 eV, but with an ε₂ of 3.3 that is too damped to count as a plasmon. With such a loss a zero counts only if its width is under a fifth of its energy, and this one's width is 5.69 eV. The mean ε has no plasmon up to 24 eV.", "The mean ε₂ of the transitions between bands is already over 1 at 0.3 eV, the lowest energy that is looked at, so no onset is given.", "At 633 nm, depending on the polarisation, the reflectance runs from 73 to 75%, a contrast of 3 points by the unrounded values.", "The absorption of a small sphere of it in water has no strong, clear peak between 0.5 and 5 eV, but rises to 51 μm² per μm³ by 5 eV. The sphere's plasmon needs ε₁ near −3.5 and a small ε₂."]}, "run_times": {"this_property": ["r²SCAN single point with independent-particle optics (11 atoms, 432 k-points, 197 bands, k·p interpolation between the k-points): 50 s on 16 vCPUs (AMD EPYC)."]}}